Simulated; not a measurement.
{"material": "Pnma Cr₃C₂(001) on P6/mmm HfB₂(11-20)", "family": "joints between two conductors", "design": {"substrate": "HfB2", "film": "Cr3C2", "fit": 1}, "method": "One abrupt interface between two stoichiometric slabs in vacuum, at 0 K, with the film strained to the substrate. Indices are on the axes of each space group's standard setting. Each crystal was relaxed beforehand in r²SCAN+rVV10 in VASP. The learned potential PET-MAD ranked its faces and endings, and with D3 chose the arrangement, and but for magnetic metals and some other magnets set the film's thinning and inner displacements and each slab's far face, which DFT holds as they are. r²SCAN+rVV10 in our DFT code (PAW, 480 eV, dipole correction) relaxed up to 6 Å on each side of the interface, and the same atoms of each slab alone, for up to three pairs of endings. The values are those of the pair with the highest work of separation less the cost of its two cuts, which is the potential's less what the bare slabs gain in DFT.", "check_against_measurements": {"summary": "The works were compared with published values for 30 pairs. The 6 pairs of solid elements, whose values rest on estimated surface energies, were 0.27 J/m² off (root mean square), but the 24 of a metal on a carbide, nitride or boride, mostly measured as liquid drops and then raised by 28% (the median by which the solid metals' calculated surface energies exceed their liquids' measured surface tensions), were 1.3 J/m² too high on average, and their differences hardly beat predicting none (1.15 against 1.26 J/m²). The work functions of 41 faces, nearly all of elements, were 0.31 eV off, and 0.11 eV too low on average. Works between other compounds, and the distance, are unchecked. About a fifth of the library was added after this comparison: most of its magnets, ordered alloys and semimetals, every crystal of over 24 atoms, and those with Pr, Nd or a noble gas.", "properties": {"work of separation": {"bar": "missed, with an error in a change of 1.18 J/m², against a bar of 0.45 and 1.44 for predicting no change", "least_change_taken_as_resolved": "1.45 J/m²"}, "contact potential": {"bar": "missed, with an error in a change of 0.41 eV, against a bar of 0.30 and 0.82 for predicting no change", "least_change_taken_as_resolved": "0.45 eV"}}}, "warnings": ["Cr₃C₂ is taken to have no magnetic order, and so has no spin here, whether or not r²SCAN would give it a moment.", "Nothing tests how far the two crystals would react in time, or whether this interface could be grown. Other faces, endings or oxygen contents can give very different values."], "substrate": {"formula": "HfB2", "space_group": "P6/mmm", "lattice_lengths_A": [3.133, 3.133, 3.475], "face": "(11-20)", "cells_in_the_ending": 1, "outer_planes_before_relaxing": "HfB₂, HfB₂ at 1.6 Å", "on_the_relaxed_bare_face": "each element's outermost atom lies at a depth of 0.0 Å for Hf and 0.1 Å for B", "bare_work_function_eV": 4.5}, "film": {"formula": "Cr3C2", "space_group": "Pnma", "lattice_lengths_A": [5.432, 2.79, 11.383], "face": "(001)", "cells_in_the_ending": 1, "outer_planes_before_relaxing": "Cr, CrC at 0.4 Å, CrC at 1.8 Å, Cr at 2.2 Å", "on_the_relaxed_bare_face": "each element's outermost atom lies at a depth of 0.0 Å for Cr and 0.4 Å for C", "note": "The lattice lengths are the unstrained crystal's, and the bare levels the strained film's.", "bare_work_function_eV": 4.8}, "fit": "5 cells of Cr₃C₂(001) on 4 of HfB₂(11-20), with [100] along [1-100], in 75.4 Å² and 196 atoms; the film is strained by −0.1% and −0.3% in the plane and +0.3% along its normal", "values": {"work_of_separation_J_per_m2": 5.41, "shortest_distance_across_A": 1.72, "contact_potential_eV": 0.3}, "standard_errors": {}, "definitions": {"work_of_separation_J_per_m2": "The energy to part the interface into two relaxed slabs, with the film still strained.", "shortest_distance_across_A": "The shortest distance between an atom of the substrate and one of the film.", "contact_potential_eV": "The film's work function less the substrate's, on the bare faces that join."}, "search": ["the learned potential PET-MAD, with D3's dispersion, relaxed 32 placings of 2 pairs of endings, and has a work of separation of 5.52 J/m² for this one", "HfB₂ ends, before relaxing and in one cell of its face, in HfB₂, HfB₂ at 1.6 Å", "Cr₃C₂ ends, before relaxing and in one cell of its face, in Cr, CrC at 0.4 Å, CrC at 1.8 Å, Cr at 2.2 Å"], "other_endings": [], "bonding": "shortest distance across 1.72 Å (C–B, the film's atom first); contacts within 1.17 times their covalent radii and 0.7 Å of both atoms' shortest: C–B 1.3 per nm² at 1.72 Å, Cr–B 25.2 per nm² at 1.92–2.46 Å, C–Hf 5.3 per nm² at 2.32–2.55 Å, Cr–Hf 10.6 per nm² at 2.56–2.80 Å", "structure": {"cell_A": [[0.0, 5.426, 0.0], [-13.901, 0.0, 0.0], [0.0, 0.0, 35.84]], "symbols": "Hf B B Hf B B Hf B B Hf B B Hf B B Hf B B Hf B B Hf B B Hf B B Hf B B Hf B B Hf B B Hf B B Hf B B Hf B B Hf B B Hf B B Hf B B Hf B B Hf B B Hf B B Hf B B Hf B B Hf B B Hf B B Hf B B Hf B B Hf B B Hf B B Hf B B Hf B B Hf B B C Cr Cr C Cr Cr C C Cr Cr C Cr Cr C Cr Cr C C Cr Cr C Cr Cr C Cr Cr C C Cr Cr C Cr Cr C Cr Cr C C Cr Cr C Cr Cr C Cr Cr C C Cr Cr C Cr Cr C Cr Cr C C Cr Cr C Cr Cr C Cr Cr C C Cr Cr C Cr Cr C Cr Cr C C Cr Cr C Cr Cr C Cr Cr C C Cr Cr C Cr Cr C Cr Cr C C Cr Cr", "substrate_atoms": 96, "positions_from_the_learned_potential_A": [[-10.43, 2.71, 6.68], [-8.69, 0.87, 6.76], [-8.69, 4.55, 6.76], [-10.42, 5.43, 8.26], [-8.69, 3.62, 8.27], [-8.69, 1.81, 8.27], [-10.43, 2.71, 9.83], [-8.69, 0.91, 9.85], [-8.69, 4.52, 9.85], [-10.43, 0.0, 11.4], [-8.69, 3.62, 11.4], [-8.69, 1.81, 11.4], [-10.43, 2.72, 12.95], [-8.69, 0.91, 12.96], [-8.69, 4.53, 12.96], [-10.42, 0.02, 14.51], [-8.69, 3.64, 14.51], [-8.69, 1.83, 14.5], [-10.39, 2.73, 16.05], [-8.69, 0.95, 16.08], [-8.69, 4.58, 16.08], [-10.38, 0.03, 17.68], [-8.69, 3.68, 17.65], [-8.69, 1.92, 17.67], [-6.95, 2.71, 6.68], [-5.21, 0.87, 6.76], [-5.21, 4.55, 6.76], [-6.95, 5.43, 8.26], [-5.21, 3.62, 8.27], [-5.21, 1.81, 8.27], [-6.95, 2.71, 9.83], [-5.21, 0.91, 9.85], [-5.21, 4.52, 9.85], [-6.95, 0.0, 11.4], [-5.21, 3.62, 11.4], [-5.21, 1.81, 11.4], [-6.95, 2.72, 12.95], [-5.21, 0.9, 12.97], [-5.21, 4.52, 12.96], [-6.96, 0.02, 14.51], [-5.22, 3.61, 14.51], [-5.22, 1.81, 14.53], [-6.99, 2.73, 16.06], [-5.25, 0.9, 16.12], [-5.26, 4.53, 16.07], [-7.01, 0.03, 17.68], [-5.32, 3.59, 17.51], [-5.34, 1.86, 17.73], [-3.47, 2.71, 6.68], [-1.74, 0.87, 6.76], [-1.74, 4.55, 6.76], [-3.47, 5.43, 8.26], [-1.74, 3.62, 8.27], [-1.74, 1.81, 8.27], [-3.48, 2.71, 9.83], [-1.74, 0.91, 9.85], [-1.74, 4.52, 9.85], [-3.48, 0.0, 11.4], [-1.74, 3.62, 11.4], [-1.74, 1.81, 11.4], [-3.48, 2.71, 12.96], [-1.74, 0.89, 12.98], [-1.74, 4.51, 12.96], [-3.49, 5.42, 14.52], [-1.74, 3.59, 14.5], [-1.74, 1.79, 14.54], [-3.52, 2.66, 16.13], [-1.74, 0.86, 16.13], [-1.74, 4.49, 16.02], [-3.51, 5.28, 17.62], [-1.73, 3.58, 17.4], [-1.74, 1.74, 17.75], [-13.9, 2.71, 6.68], [-12.16, 0.87, 6.76], [-12.16, 4.55, 6.76], [-13.9, 5.43, 8.26], [-12.16, 3.62, 8.27], [-12.16, 1.81, 8.27], [-0.0, 2.71, 9.83], [-12.16, 0.91, 9.85], [-12.16, 4.52, 9.85], [0.0, 0.0, 11.4], [-12.16, 3.62, 11.4], [-12.16, 1.81, 11.4], [-13.9, 2.71, 12.96], [-12.16, 0.9, 12.97], [-12.16, 4.52, 12.96], [-13.89, 5.42, 14.52], [-12.15, 3.61, 14.51], [-12.15, 1.81, 14.53], [-13.86, 2.66, 16.12], [-12.13, 0.9, 16.11], [-12.12, 4.53, 16.07], [-13.87, 5.29, 17.63], [-12.06, 3.59, 17.51], [-12.04, 1.86, 17.72], [-7.31, 0.83, 29.16], [-5.92, 4.9, 29.0], [-5.92, 2.07, 28.62], [-7.31, 3.57, 28.42], [-7.31, 0.48, 27.07], [-5.92, 3.87, 26.85], [-5.92, 1.86, 26.62], [-7.31, 4.42, 25.48], [-7.31, 2.4, 25.27], [-5.92, 0.33, 24.89], [-5.94, 2.53, 23.74], [-7.33, 4.1, 23.43], [-7.32, 1.36, 22.86], [-5.95, 5.25, 22.61], [-5.94, 3.08, 21.44], [-7.36, 5.07, 20.97], [-7.29, 1.73, 20.82], [-5.9, 4.53, 19.75], [-5.79, 1.12, 19.72], [-7.04, 3.0, 18.91], [-10.09, 0.83, 29.16], [-8.7, 4.9, 29.0], [-8.7, 2.07, 28.62], [-10.09, 3.57, 28.42], [-10.09, 0.48, 27.07], [-8.7, 3.87, 26.85], [-8.7, 1.86, 26.62], [-10.09, 4.42, 25.48], [-10.09, 2.4, 25.27], [-8.7, 0.33, 24.89], [-8.7, 2.51, 23.73], [-10.07, 4.1, 23.43], [-10.07, 1.36, 22.86], [-8.7, 5.21, 22.55], [-8.7, 3.05, 21.35], [-10.04, 5.07, 20.97], [-10.11, 1.72, 20.81], [-8.7, 4.47, 19.18], [-8.7, 1.12, 19.62], [-10.34, 3.0, 18.92], [-12.87, 0.83, 29.16], [-11.48, 4.9, 29.0], [-11.48, 2.07, 28.62], [-12.87, 3.57, 28.42], [-12.87, 0.48, 27.07], [-11.48, 3.87, 26.85], [-11.48, 1.86, 26.62], [-12.87, 4.42, 25.48], [-12.87, 2.4, 25.27], [-11.48, 0.33, 24.89], [-11.45, 2.53, 23.74], [-12.83, 4.12, 23.46], [-12.85, 1.4, 22.94], [-11.45, 5.25, 22.61], [-11.46, 3.08, 21.44], [-12.88, 5.16, 21.1], [-12.92, 1.78, 20.95], [-11.5, 4.52, 19.75], [-11.61, 1.12, 19.72], [-12.92, 3.21, 19.33], [-1.75, 0.83, 29.16], [-0.36, 4.9, 29.0], [-0.36, 2.07, 28.62], [-1.75, 3.57, 28.42], [-1.75, 0.48, 27.07], [-0.36, 3.87, 26.85], [-0.36, 1.86, 26.62], [-1.75, 4.42, 25.48], [-1.75, 2.4, 25.27], [-0.36, 0.33, 24.89], [-0.34, 2.57, 23.75], [-1.75, 4.13, 23.49], [-1.74, 1.41, 22.98], [-0.35, 5.28, 22.69], [-0.37, 3.13, 21.57], [-1.75, 5.2, 21.15], [-1.75, 1.82, 21.03], [-0.37, 4.67, 19.8], [-0.46, 1.29, 19.7], [-1.75, 3.36, 19.31], [-4.53, 0.83, 29.16], [-3.14, 4.9, 29.0], [-3.14, 2.07, 28.62], [-4.53, 3.57, 28.42], [-4.53, 0.48, 27.07], [-3.14, 3.87, 26.85], [-3.14, 1.86, 26.62], [-4.53, 4.42, 25.48], [-4.53, 2.4, 25.27], [-3.14, 0.33, 24.89], [-3.15, 2.57, 23.75], [-4.57, 4.12, 23.46], [-4.55, 1.4, 22.94], [-3.15, 5.28, 22.69], [-3.13, 3.13, 21.57], [-4.51, 5.16, 21.1], [-4.48, 1.78, 20.96], [-3.13, 4.67, 19.8], [-3.04, 1.3, 19.7], [-4.47, 3.21, 19.34]], "relaxed_positions_A": [[-10.43, 2.71, 6.68], [-8.69, 0.87, 6.76], [-8.69, 4.55, 6.76], [-10.42, 5.43, 8.26], [-8.69, 3.62, 8.27], [-8.69, 1.81, 8.27], [-10.43, 2.71, 9.83], [-8.69, 0.91, 9.85], [-8.69, 4.52, 9.85], [-10.43, 0.0, 11.4], [-8.69, 3.62, 11.4], [-8.69, 1.81, 11.4], [-10.43, 2.72, 12.97], [-8.69, 0.91, 12.96], [-8.69, 4.53, 12.97], [-10.42, 0.01, 14.53], [-8.69, 3.64, 14.53], [-8.69, 1.83, 14.53], [-10.4, 2.73, 16.1], [-8.69, 0.95, 16.11], [-8.69, 4.58, 16.12], [-10.39, 0.02, 17.73], [-8.69, 3.67, 17.69], [-8.69, 1.9, 17.7], [-6.95, 2.71, 6.68], [-5.21, 0.87, 6.76], [-5.21, 4.55, 6.76], [-6.95, 5.43, 8.26], [-5.21, 3.62, 8.27], [-5.21, 1.81, 8.27], [-6.95, 2.71, 9.83], [-5.21, 0.91, 9.85], [-5.21, 4.52, 9.85], [-6.95, 0.0, 11.4], [-5.21, 3.62, 11.4], [-5.21, 1.81, 11.4], [-6.95, 2.72, 12.97], [-5.22, 0.9, 12.97], [-5.22, 4.52, 12.97], [-6.96, 0.01, 14.53], [-5.22, 3.61, 14.52], [-5.22, 1.81, 14.55], [-6.98, 2.73, 16.1], [-5.24, 0.9, 16.14], [-5.25, 4.53, 16.09], [-6.98, 0.02, 17.73], [-5.3, 3.59, 17.55], [-5.29, 1.83, 17.76], [-3.47, 2.71, 6.68], [-1.74, 0.87, 6.76], [-1.74, 4.55, 6.76], [-3.47, 5.43, 8.26], [-1.74, 3.62, 8.27], [-1.74, 1.81, 8.27], [-3.48, 2.71, 9.83], [-1.74, 0.91, 9.85], [-1.74, 4.52, 9.85], [-3.48, 0.0, 11.4], [-1.74, 3.62, 11.4], [-1.74, 1.81, 11.4], [-3.48, 2.71, 12.97], [-1.74, 0.89, 12.98], [-1.74, 4.51, 12.97], [-3.49, 5.42, 14.53], [-1.74, 3.59, 14.52], [-1.74, 1.79, 14.56], [-3.51, 2.66, 16.15], [-1.74, 0.86, 16.15], [-1.74, 4.49, 16.04], [-3.49, 5.28, 17.64], [-1.74, 3.58, 17.45], [-1.74, 1.73, 17.8], [-13.9, 2.71, 6.68], [-12.16, 0.87, 6.76], [-12.16, 4.55, 6.76], [-13.9, 5.43, 8.26], [-12.16, 3.62, 8.27], [-12.16, 1.81, 8.27], [-0.0, 2.71, 9.83], [-12.16, 0.91, 9.85], [-12.16, 4.52, 9.85], [0.0, 0.0, 11.4], [-12.16, 3.62, 11.4], [-12.16, 1.81, 11.4], [-13.9, 2.71, 12.97], [-12.16, 0.9, 12.97], [-12.16, 4.52, 12.97], [-13.89, 5.42, 14.53], [-12.16, 3.61, 14.52], [-12.16, 1.81, 14.55], [-13.87, 2.66, 16.15], [-12.14, 0.9, 16.14], [-12.12, 4.53, 16.09], [-13.89, 5.28, 17.65], [-12.08, 3.59, 17.55], [-12.08, 1.83, 17.76], [-7.3, 0.89, 29.19], [-5.91, 4.97, 29.03], [-5.91, 2.14, 28.65], [-7.3, 3.63, 28.46], [-7.3, 0.54, 27.1], [-5.91, 3.93, 26.88], [-5.91, 1.93, 26.66], [-7.3, 4.49, 25.52], [-7.3, 2.47, 25.3], [-5.91, 0.4, 24.92], [-5.93, 2.62, 23.77], [-7.32, 4.18, 23.48], [-7.31, 1.46, 22.91], [-5.94, 5.32, 22.64], [-5.91, 3.14, 21.5], [-7.35, 5.14, 21.06], [-7.28, 1.78, 20.85], [-5.95, 4.5, 19.87], [-5.79, 1.14, 19.77], [-7.06, 3.02, 19.0], [-10.08, 0.89, 29.19], [-8.69, 4.97, 29.03], [-8.69, 2.14, 28.65], [-10.08, 3.63, 28.46], [-10.08, 0.54, 27.1], [-8.69, 3.93, 26.88], [-8.69, 1.93, 26.66], [-10.08, 4.49, 25.52], [-10.08, 2.47, 25.3], [-8.69, 0.4, 24.92], [-8.69, 2.58, 23.77], [-10.07, 4.18, 23.48], [-10.07, 1.46, 22.91], [-8.69, 5.3, 22.61], [-8.69, 3.1, 21.42], [-10.03, 5.14, 21.07], [-10.1, 1.78, 20.85], [-8.69, 4.46, 19.21], [-8.69, 1.12, 19.67], [-10.32, 3.02, 19.0], [-12.86, 0.89, 29.19], [-11.47, 4.97, 29.03], [-11.47, 2.14, 28.65], [-12.86, 3.63, 28.46], [-12.86, 0.54, 27.1], [-11.47, 3.93, 26.88], [-11.47, 1.93, 26.66], [-12.86, 4.49, 25.52], [-12.86, 2.47, 25.3], [-11.47, 0.4, 24.92], [-11.45, 2.62, 23.77], [-12.84, 4.19, 23.5], [-12.86, 1.47, 22.99], [-11.44, 5.32, 22.64], [-11.47, 3.14, 21.5], [-12.85, 5.24, 21.14], [-12.91, 1.85, 21.01], [-11.43, 4.5, 19.87], [-11.59, 1.14, 19.77], [-12.88, 3.27, 19.38], [-1.74, 0.89, 29.19], [-0.35, 4.97, 29.03], [-0.35, 2.14, 28.65], [-1.74, 3.63, 28.46], [-1.74, 0.54, 27.1], [-0.35, 3.93, 26.88], [-0.35, 1.93, 26.66], [-1.74, 4.49, 25.52], [-1.74, 2.47, 25.3], [-0.35, 0.4, 24.92], [-0.34, 2.66, 23.78], [-1.74, 4.2, 23.52], [-1.74, 1.5, 23.0], [-0.35, 5.37, 22.7], [-0.36, 3.21, 21.58], [-1.74, 5.29, 21.17], [-1.74, 1.86, 21.01], [-0.34, 4.68, 19.86], [-0.4, 1.35, 19.68], [-1.74, 3.4, 19.36], [-4.52, 0.89, 29.19], [-3.13, 4.97, 29.03], [-3.13, 2.14, 28.65], [-4.52, 3.63, 28.46], [-4.52, 0.54, 27.1], [-3.13, 3.93, 26.88], [-3.13, 1.93, 26.66], [-4.52, 4.49, 25.52], [-4.52, 2.47, 25.3], [-3.13, 0.4, 24.92], [-3.14, 2.66, 23.78], [-4.54, 4.19, 23.5], [-4.52, 1.47, 22.99], [-3.13, 5.37, 22.7], [-3.12, 3.21, 21.58], [-4.53, 5.24, 21.14], [-4.47, 1.85, 21.01], [-3.14, 4.68, 19.86], [-3.08, 1.35, 19.68], [-4.5, 3.27, 19.38]], "largest_force_eV_per_A": 0.073}, "run_times": ["structure search with the learned potential PET-MAD and D3 (196 atoms): 362 s on 16 vCPUs (AMD EPYC).", "r²SCAN+rVV10 relaxation of a slab in our DFT code, 3 runs (96 to 196 atoms): 192 to 1,948 s each on 16 vCPUs (Intel Xeon).", "r²SCAN+rVV10 single point of a slab in our DFT code, 3 runs (96 to 196 atoms): 84 to 575 s each on 16 vCPUs (Intel Xeon)."]}